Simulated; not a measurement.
{"formula": "Cu7Ag", "space_group": "P4/mmm", "property": "surface energy and work function", "of": {"face": "(0 0 1)", "terminations": ["Ag, with Cu at 2.01 Å beneath it as cut", "Cu, with Cu at 1.67 Å, Cu at 3.33 Å, Cu at 5.00 Å, Cu at 6.67 Å, Cu at 8.34 Å and Cu at 10.01 Å beneath it as cut"]}, "method": {"name": "r²SCAN on a slab", "program": "dft", "known_error": "In our r²SCAN tests, work functions were 0.2 eV too low on average and up to 0.7 (37 faces of 16 crystals), and five elements' mean surface energies within 21% of measurement; compounds' are untested."}, "notes": ["The surface stress is rough: in our test on one face of a metal, it went from 0.8 to 1.9 N/m with the mesh and the thickness.", "The cut breaks 57.4 Cu–Ag (2.74 Å) bonds per nm², for the two new faces together.", "The slab's two sides differ, so its energy and stress are their means, and any pair of numbers is in the order of the terminations.", "The slab is bare and stoichiometric. A learned potential (PET-OMat) chose its cut and starting positions, from which r²SCAN relaxed it, with its middle held. A reconstruction may have been missed, and no other thickness was tried."], "values": {"mean_surface_energy_J_per_m2": 1.25, "work_function_eV": [4.42, 4.46], "mean_tensile_surface_stress_averaged_over_directions_N_per_m": 1.6, "outer_atoms_move_out_from_slab_middle_A": [{"Ag": -0.02}, {"Cu": -0.04}]}, "structure": {"cell": {"a": 2.639, "c": 14.022}, "sites": [["Cu", "1a", 0, 0, 0], ["Cu", "2g", 0, 0, 0.238], ["Cu", "2h", 0.5, 0.5, 0.119], ["Cu", "2h", 0.5, 0.5, 0.3568], ["Ag", "1b", 0, 0, 0.5]], "relaxed_in": "r²SCAN", "starting_structure": "a calculated one from the Open Quantum Materials Database", "slab": {"atoms": 8, "thickness_A": 14.0, "surface_cell": {"a": 2.64, "b": 2.64, "gamma": 90.0}}}, "ground_state": {"method": "r²SCAN", "program": "dft", "energy_above_hull_meV_per_atom": 50, "magnetic_order": "none"}, "run_times": {"this_property": ["The learned potential PET-OMat, first guess at the structure, which DFT may not use (8 atoms): 9 s on 4 vCPUs (AMD EPYC).", "The learned potential PET-OMat, screening and relaxations of candidate slabs, 3 runs (at most 112 atoms): from 41 s (1 face) to 2.7 min (15 faces) on 16 vCPUs, summing to 4.4 min.", "r²SCAN relaxation in a fixed cell (8 atoms, 196 k-points, cell with vacuum, 4 steps): 23 s on 4 vCPUs (AMD EPYC).", "r²SCAN relaxation in a fixed cell, 4 runs (cell with vacuum, 4 steps): from 37 s (32 atoms, 42 k-points) to 2.0 min (64 atoms, 28 k-points) on 16 vCPUs (AMD EPYC), summing to 4.3 min.", "r²SCAN single point, 4 runs (8 atoms): from 22 s (441 k-points, cell with vacuum) to 76 s (2,100 k-points) on 4 vCPUs (AMD EPYC), summing to 2.8 min.", "r²SCAN single point, 5 runs: from 49 s (32 atoms, 84 k-points, cell with vacuum) to 2.0 min (64 atoms, 42 k-points, cell with vacuum) on 16 vCPUs, summing to 6.0 min.", "Together these used 4.1 vCPU-hours.", "These runs were for 5 cuts of its faces together."]}}